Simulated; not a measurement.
{"material": "amorphous SiO₂/largely crystalline HfO₂ with an oxide layer of 50% Lu and 50% P", "family": "dipole layers between amorphous silica and largely crystalline hafnia", "design": {"dopant": "P", "codopant": "Lu", "share": 50}, "added_cations_1e14_per_cm2": {"Lu": 3.63, "P": 3.63}, "method": "Learned potentials made this structure. NEP89 quenched the two films, and PET-MAD relaxed them, and then, with every mass set to 25 u, melted the middle of the stack at 5000 K, held it at 3200 K for 4.5 ps, cooled it to 1400 K in 9 ps and then to 100 K, and relaxed it. r²SCAN at 500 eV (PAW, Γ point, dipole correction) then relaxed it for up to 12 steps, towards 0.12 eV/Å. Atoms tagged 0 stayed where the potentials put them, and those tagged 2 moved as one body. The undoped stacks' and crystalline oxides' values were calculated beforehand in the DFT code, with the same PAW files. A threshold shift is the vacuum step of a blank, which is the same stack with a layer of HfO₂, less this stack's. In trials with P alone, no chain of bonds joined the silica to the hafnia in 3 of 16 cells. The shift of such a cell is that of two separate faces with the oxide between them, and not of a bonded gate stack.", "check_against_measurements": "This method missed its check: for six elements, differences between mean shifts were 0.32 V off, where 0.25 was allowed and predicting no change gives 0.44. That supports a large change's direction, and not its size. The other quantities are unchecked. No measured shift was compared for Lu. No measured shift was compared for P.", "limits": "There is no silicon channel, gate metal or fixed charge, and the layer was put at the interface by hand. The potentials have no explicit long-range electrostatics. PET-MAD's energies favour large dipoles more than r²SCAN's do, so it probably exaggerates differences between layers. The slab's free faces can set its gap. The melt's height is fixed by an assumed volume for each oxide, which the added thickness mostly repeats.", "note": "This is one small glass. Its step scatters from glass to glass by 0.6 to 1.2 V, depending on the layer, so only the mean of many is a prediction. A state's shares are as the DFT code divides it among the atoms, and another division would give other shares.", "zero_of_the_shifts": "The blank only adds HfO₂ to HfO₂, which should shift nothing, yet its vacuum step lies 0.26 ± 0.05 V from that of the stack with no layer, for an unknown cause. So the zero of these shifts is unsure by about that much, and those from the blank were mostly more negative than the measured ones.", "threshold_shift_of_all_cells_V": {"mean": -0.295, "standard_error": 0.094, "cells": 126, "mean_from_the_stack_with_no_layer": -0.034}, "r2SCAN": {"vacuum_step_hafnia_less_silica_eV": -0.806, "slab_gap_eV": 4.389, "highest_filled_state_shares": {"O": 0.93, "Si": 0.0, "Hf": 0.05, "P": 0.0, "Lu": 0.01}, "lowest_empty_state_shares": {"O": 0.45, "Si": 0.0, "Hf": 0.54, "P": 0.0, "Lu": 0.01}, "threshold_shift_V": -0.787, "largest_force_left_eV_per_angstrom": 1.042, "dopants": {"Lu": {"effective_coordination_number": 5.82, "oxygen_bond_angstrom": 2.256, "share_of_its_oxygens_on_Si": 0.21, "share_of_its_oxygens_on_Hf": 0.58}, "P": {"effective_coordination_number": 3.85, "oxygen_bond_angstrom": 1.541, "share_of_its_oxygens_on_Si": 0.07, "share_of_its_oxygens_on_Hf": 0.53}}, "Si_O_Si_bridges": 45, "oxygens_on_one_Si": 6, "O_O_bonds": 0}, "structure_from_the_learned_potentials": {"cell_angstrom": [10.5, 10.5, 30.0], "elements": "O O O Si O O Si O O Si Si Si O O Si Si O Si O Si O Si Si Si O O Si O Si O O O Si Si O O Si O O Si O O Si O O O O O O O O O O Si O Si Si O O Si O O O O O O O O Si O O O O O O O Hf Hf Hf Hf Hf Hf O Hf O Hf O O O O Hf O Hf O O O Hf O O Hf O O O O O O Hf Hf O O O O Hf Hf O O O O O O O O O O Hf O O O O O Hf Hf Hf Hf O Hf O Hf O O O O O Hf O O P P O O Lu P O O P Lu O O Lu Lu O O O O O O O O", "tags": "100100001000001110111101111100100010100001000010111100110001100001110101211222212111111212221122221122111111212121212111212221212211222212121221111111111111111111111111", "positions_angstrom": [[1.154, 0.036, 12.652], [1.394, 6.51, 7.608], [8.62, 4.161, 5.351], [0.517, 6.722, 11.279], [8.257, 10.079, 8.89], [5.277, 7.773, 5.822], [3.845, 8.242, 6.39], [9.301, 0.424, 6.789], [5.025, 8.37, 10.342], [4.896, 7.31, 9.101], [1.675, 0.043, 8.976], [8.517, 4.153, 8.479], [9.757, 8.275, 7.522], [2.667, 0.768, 7.939], [6.928, 1.688, 11.171], [10.319, 0.132, 15.234], [5.631, 2.163, 12.12], [6.628, 7.547, 6.676], [4.234, 5.984, 9.813], [2.584, 0.224, 11.977], [4.009, 2.296, 10.067], [8.144, 9.472, 10.462], [4.367, 3.67, 6.393], [4.718, 8.412, 11.947], [0.769, 7.99, 12.246], [9.636, 6.022, 11.767], [8.181, 6.205, 11.012], [9.468, 9.688, 11.399], [2.022, 5.938, 6.225], [6.277, 7.185, 8.243], [7.049, 0.049, 11.059], [3.202, 4.806, 6.259], [3.911, 0.792, 6.929], [8.727, 9.536, 7.44], [6.552, 2.353, 9.712], [3.847, 7.892, 7.994], [0.025, 9.391, 12.599], [3.892, 2.138, 5.971], [4.679, 3.568, 7.983], [0.535, 7.675, 8.328], [0.061, 2.708, 6.519], [1.351, 0.624, 15.355], [7.195, 4.681, 6.021], [7.486, 8.92, 6.608], [1.434, 8.998, 8.572], [0.747, 5.16, 5.509], [4.572, 8.032, 15.817], [3.81, 9.864, 6.148], [0.111, 7.139, 9.773], [8.116, 2.441, 11.9], [5.942, 8.402, 12.964], [3.079, 1.708, 12.411], [7.202, 4.192, 7.559], [10.064, 4.243, 6.17], [7.897, 7.806, 10.58], [3.495, 5.696, 11.249], [5.148, 2.332, 8.911], [7.341, 6.294, 5.96], [0.371, 0.977, 8.775], [4.147, 2.637, 11.639], [2.337, 0.098, 10.406], [2.702, 7.331, 5.636], [9.688, 4.899, 7.622], [8.979, 2.593, 8.595], [5.714, 4.137, 5.543], [1.882, 5.84, 11.221], [3.893, 4.238, 11.833], [8.207, 5.098, 9.793], [9.943, 1.676, 7.644], [4.11, 6.836, 12.287], [5.21, 1.019, 7.924], [3.66, 9.567, 12.336], [10.007, 0.856, 24.649], [6.487, 0.619, 16.766], [2.968, 9.771, 21.004], [1.258, 3.249, 22.633], [3.011, 4.666, 23.115], [1.258, 2.004, 24.221], [8.264, 7.248, 24.224], [9.999, 5.306, 19.015], [6.51, 4.667, 23.114], [8.331, 2.927, 20.431], [9.891, 4.359, 20.815], [8.067, 8.535, 20.52], [0.296, 3.052, 16.177], [10.074, 0.436, 19.073], [2.242, 7.069, 15.361], [8.269, 8.498, 22.642], [8.174, 4.262, 18.861], [1.26, 5.777, 22.834], [10.011, 9.912, 23.127], [1.262, 8.498, 22.641], [2.805, 5.698, 19.332], [6.511, 9.787, 21.023], [10.014, 8.545, 24.604], [3.009, 8.547, 24.597], [8.259, 2.001, 24.219], [3.008, 3.299, 24.59], [3.216, 7.351, 20.372], [6.673, 5.671, 19.376], [10.008, 3.297, 24.595], [4.759, 0.528, 22.831], [10.022, 9.457, 20.975], [9.32, 6.045, 17.019], [8.636, 6.788, 19.595], [8.636, 1.774, 18.596], [4.732, 8.791, 20.498], [2.054, 1.889, 16.662], [4.761, 5.781, 22.826], [4.894, 9.255, 18.614], [6.507, 3.298, 24.585], [2.959, 4.494, 20.995], [3.008, 9.915, 23.124], [4.986, 9.872, 16.835], [3.014, 6.104, 24.643], [6.68, 4.415, 21.03], [8.262, 0.525, 22.835], [0.856, 6.768, 19.501], [8.567, 9.451, 18.846], [3.331, 3.374, 15.676], [3.009, 0.858, 24.646], [3.613, 0.68, 16.823], [1.257, 0.526, 22.836], [4.757, 3.254, 22.631], [6.509, 9.916, 23.123], [6.342, 2.36, 19.537], [6.511, 6.104, 24.642], [6.251, 7.347, 20.348], [8.265, 3.249, 22.633], [8.262, 5.778, 22.831], [7.022, 2.292, 17.559], [4.748, 3.251, 20.497], [4.758, 2.004, 24.215], [4.762, 7.251, 24.221], [10.01, 6.102, 24.647], [10.011, 4.664, 23.119], [3.368, 2.036, 20.092], [1.261, 7.249, 24.226], [4.761, 4.896, 19.216], [6.512, 8.546, 24.595], [10.005, 1.698, 20.674], [4.76, 8.503, 22.639], [6.507, 0.858, 24.644], [1.417, 8.528, 20.473], [9.469, 1.445, 14.721], [8.001, 7.986, 16.3], [9.568, 2.909, 15.309], [3.498, 6.918, 16.106], [1.135, 1.583, 18.412], [1.325, 4.362, 18.781], [5.874, 6.554, 13.861], [7.915, 6.469, 16.409], [4.432, 5.66, 15.523], [8.214, 3.081, 16.049], [4.698, 4.034, 15.6], [7.584, 3.844, 13.317], [9.977, 9.455, 14.134], [5.537, 3.611, 16.79], [1.436, 2.807, 20.388], [9.772, 8.312, 17.536], [3.362, 6.628, 17.59], [7.116, 5.679, 12.176], [0.872, 9.325, 18.75], [6.787, 6.097, 17.388], [9.518, 3.849, 14.124], [9.861, 10.216, 16.711], [5.531, 3.985, 14.301], [7.576, 5.871, 15.029]]}, "structure_after_r2SCAN": {"cell_angstrom": [10.5, 10.5, 30.0], "elements": "O O O Si O O Si O O Si Si Si O O Si Si O Si O Si O Si Si Si O O Si O Si O O O Si Si O O Si O O Si O O Si O O O O O O O O O O Si O Si Si O O Si O O O O O O O O Si O O O O O O O Hf Hf Hf Hf Hf Hf O Hf O Hf O O O O Hf O Hf O O O Hf O O Hf O O O O O O Hf Hf O O O O Hf Hf O O O O O O O O O O Hf O O O O O Hf Hf Hf Hf O Hf O Hf O O O O O Hf O O P P O O Lu P O O P Lu O O Lu Lu O O O O O O O O", "tags": "100100001000001110111101111100100010100001000010111100110001100001110101211222212111111212221122221122111111212121212111212221212211222212121221111111111111111111111111", "positions_angstrom": [[1.124, 0.054, 12.518], [1.394, 6.51, 7.608], [8.62, 4.161, 5.351], [0.557, 6.664, 11.238], [8.257, 10.079, 8.89], [5.277, 7.773, 5.822], [3.845, 8.242, 6.39], [9.301, 0.424, 6.789], [5.001, 8.384, 10.334], [4.896, 7.31, 9.101], [1.675, 0.043, 8.976], [8.517, 4.153, 8.479], [9.757, 8.275, 7.522], [2.667, 0.768, 7.939], [6.891, 1.672, 11.202], [10.639, 0.024, 15.079], [5.531, 1.965, 12.09], [6.628, 7.547, 6.676], [4.263, 5.975, 9.81], [2.594, 0.231, 11.942], [3.963, 2.317, 10.024], [8.139, 9.465, 10.447], [4.367, 3.67, 6.393], [4.712, 8.416, 11.942], [0.882, 7.958, 12.14], [9.653, 6.022, 11.762], [8.203, 6.226, 10.97], [9.477, 9.615, 11.37], [2.022, 5.938, 6.225], [6.277, 7.185, 8.243], [7.073, 0.034, 11.065], [3.202, 4.806, 6.259], [3.911, 0.792, 6.929], [8.727, 9.536, 7.44], [6.541, 2.354, 9.733], [3.847, 7.892, 7.994], [0.093, 9.328, 12.5], [3.892, 2.138, 5.971], [4.679, 3.568, 7.983], [0.535, 7.675, 8.328], [0.061, 2.708, 6.519], [1.668, 0.536, 15.148], [7.195, 4.681, 6.021], [7.486, 8.92, 6.608], [1.434, 8.998, 8.572], [0.747, 5.16, 5.509], [4.723, 7.938, 15.573], [3.81, 9.864, 6.148], [0.107, 7.088, 9.75], [8.065, 2.45, 11.923], [5.968, 8.406, 12.92], [2.997, 1.738, 12.377], [7.202, 4.192, 7.559], [10.064, 4.243, 6.17], [7.896, 7.802, 10.525], [3.529, 5.671, 11.243], [5.148, 2.332, 8.911], [7.341, 6.294, 5.96], [0.371, 0.977, 8.775], [4.121, 2.61, 11.607], [2.413, 0.056, 10.366], [2.702, 7.331, 5.636], [9.688, 4.899, 7.622], [8.979, 2.593, 8.595], [5.714, 4.137, 5.543], [1.907, 5.768, 11.185], [3.945, 4.224, 11.829], [8.233, 5.1, 9.781], [9.943, 1.676, 7.644], [4.108, 6.841, 12.274], [5.21, 1.019, 7.924], [3.664, 9.58, 12.36], [10.399, 0.474, 24.328], [6.767, 0.516, 16.368], [3.359, 9.443, 20.691], [1.65, 2.868, 22.312], [3.402, 4.285, 22.793], [1.649, 1.622, 23.9], [8.655, 6.867, 23.903], [10.364, 4.98, 18.706], [6.902, 4.286, 22.793], [8.709, 2.556, 20.104], [10.297, 3.938, 20.462], [8.48, 8.12, 20.171], [0.545, 2.938, 16.039], [10.394, 0.037, 18.72], [2.28, 7.138, 15.819], [8.661, 8.116, 22.321], [8.542, 3.883, 18.468], [1.651, 5.395, 22.513], [10.402, 9.531, 22.806], [1.653, 8.117, 22.32], [3.204, 5.372, 19.105], [6.926, 9.415, 20.693], [10.405, 8.163, 24.282], [3.401, 8.165, 24.276], [8.651, 1.62, 23.898], [3.399, 2.917, 24.268], [3.558, 7.001, 20.177], [7.051, 5.322, 19.082], [10.4, 2.916, 24.273], [5.15, 0.147, 22.509], [10.42, 9.094, 20.655], [9.728, 5.794, 16.773], [8.978, 6.225, 19.591], [8.908, 1.362, 18.247], [5.127, 8.485, 20.173], [2.342, 1.793, 16.483], [5.153, 5.399, 22.505], [5.251, 9.112, 18.316], [6.898, 2.916, 24.264], [3.327, 4.132, 20.708], [3.399, 9.533, 22.802], [5.255, 9.798, 16.564], [3.406, 5.722, 24.321], [7.071, 4.051, 20.711], [8.653, 0.143, 22.514], [1.211, 6.536, 18.98], [9.188, 8.803, 18.488], [3.619, 3.236, 15.466], [3.4, 0.477, 24.324], [3.905, 0.601, 16.641], [1.648, 0.145, 22.515], [5.148, 2.873, 22.31], [6.9, 9.534, 22.802], [6.666, 2.06, 19.175], [6.902, 5.723, 24.32], [6.576, 7.031, 19.927], [8.656, 2.867, 22.312], [8.653, 5.396, 22.509], [7.374, 2.125, 17.251], [5.096, 2.898, 20.186], [5.149, 1.622, 23.894], [5.154, 6.869, 23.9], [10.401, 5.721, 24.326], [10.402, 4.282, 22.798], [3.71, 1.729, 19.697], [1.652, 6.868, 23.904], [5.116, 4.554, 18.947], [6.904, 8.165, 24.273], [10.31, 1.308, 20.335], [5.152, 8.121, 22.317], [6.898, 0.476, 24.322], [1.816, 8.214, 20.156], [9.774, 1.317, 14.568], [8.685, 7.837, 16.004], [9.9, 2.803, 15.063], [3.741, 6.844, 16.106], [1.406, 1.322, 18.152], [1.74, 4.059, 18.481], [6.008, 6.536, 13.796], [8.367, 6.387, 16.178], [4.432, 5.579, 15.274], [8.47, 3.045, 15.649], [4.936, 3.967, 15.395], [7.955, 3.978, 13.337], [10.183, 9.316, 14.074], [5.836, 3.569, 16.54], [1.754, 2.451, 20.073], [10.713, 7.951, 17.042], [4.006, 6.507, 17.555], [7.153, 5.705, 12.117], [1.435, 9.114, 18.444], [7.244, 6.084, 17.176], [9.994, 3.722, 13.866], [10.302, 10.026, 16.558], [5.758, 4.039, 14.105], [7.882, 5.824, 14.815]]}, "run_times": ["melt and quench of 2 cells with the learned potential PET-MAD, 64 runs (168 atoms): 2,691 to 5,800 s each on 4 vCPUs (AMD EPYC, Intel Xeon).", "r²SCAN relaxation, 128 runs (168 atoms): 142 to 1,393 s each on 16 vCPUs (AMD EPYC, Intel Xeon).", "HSE06 single point, 4 runs (168 atoms): 432 to 876 s each on 16 vCPUs (AMD EPYC, Intel Xeon)."]}